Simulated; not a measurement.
{"formula": "BaMgPd2", "space_group": "Pmmn", "property": "Bader charges", "method": {"name": "r²SCAN, with Bader's analysis of the density", "program": "our DFT code", "known_error": "In our tests on over 100 crystals, our DFT code's and VASP's mean charges of an element differed by 0.01 e in the median, and by about 0.3 e at most, in perchlorates, where our DFT code's match a calculation with all the electrons."}, "notes": ["A Bader charge is not an oxidation state: in a salt it's usually smaller, and in an alloy it also counts how the atoms share the space.", "Our own script averages the atoms' charges, and gives any maximum of the density on a bond between two like atoms of a non-metal or metalloid to those atoms.", "Electrons between the atoms, as in an electride, count as an atom's unless the density has a maximum there."], "structure": {"origin_choice": 2, "cell": {"a": 4.528, "b": 7.228, "c": 6.165}, "sites": [["Ba", "2a", 0.25, 0.25, 0.1442], ["Mg", "2b", 0.25, 0.75, 0.3813], ["Pd", "4e", 0.25, 0.0547, 0.6281]], "relaxed_in": "r²SCAN", "starting_structure": "a calculated one from the Alexandria database"}, "values": {"mean_charges_e": {"Ba": 1.23, "Mg": 1.43, "Pd": -1.33}, "mean_basin_volumes_Å3": {"Ba": 29.7, "Mg": 8.5, "Pd": 31.3}}, "ground_state": {"method": "r²SCAN", "program": "our DFT code", "energy_above_hull_meV_per_atom": 72, "magnetic_order": "none"}, "run_times": {"this_property": ["Our DFT code, r²SCAN single point with Bader charges (8 atoms, 420 k-points): 40 s on 4 vCPUs (Intel Xeon)."]}}